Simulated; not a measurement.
{"formula": "Ta4ZnGeC2", "space_group": "P-6m2", "property": "optical response and colour of a metal", "method": {"name": "r²SCAN", "program": "dft", "known_error": "In our tests on 21 metals, its reflectance near 633 nm missed the measured one by 4 percentage points in the median, but by 19 to 28 in copper, TiN and AuAl₂, and in an earlier test by 38 in VN."}, "notes": ["The spectrum is that of independent particles, without local fields or spin–orbit coupling. The free electrons' damping isn't calculated, but taken as 0.1 eV. The transitions between bands are smeared by 0.1 eV, and their lifetimes, which would smooth peaks and dips, are left out.", "A reflectance is a flat surface's at normal incidence, and the colour is that of its mirror reflection in daylight. They and ε are means over polarisations. The film is free-standing and has that mean ε, and the sunlight is AM1.5G. The sphere is far smaller than the wavelength, and a value for a range is a mean over photon energy. The dip is the lowest clear local minimum from 390 to 750 nm, and its place is only rough.", "The lowest plasmon is taken as the first energy at which ε₁ rises through zero with an ε₂ under 2, or under 5 if that zero is sharp. The strongest peak of energy loss can lie far higher. Over 8 eV ε₁ often grazes zero, so the plasmon can be many eV wide, and another zero could have counted. Its energy hasn't been tested against measurement."], "values": {"unscreened_plasma_energy_of_free_electrons_eV": 3.18, "least_unscreened_plasma_energy_over_polarisations_eV": 2.95, "polarisation_of_plasmon_and_onset": "across c", "lowest_plasmon_eV": 21.45, "interband_onset_eV": null, "reflectance_percent": {"450 nm": 43, "550 nm": 50, "633 nm": 50, "650 nm": 52}, "permittivity_at_633_nm": {"ε1": 0.98, "ε2": 17}, "dip_in_reflectance": {"wavelength_nm": 460, "reflectance_percent": 43}, "interband_ε2": {"0.5 eV": 70, "0.75 eV": 58, "1 eV": 44, "1.25 eV": 33, "1.5 eV": 30, "2 eV": 17, "3 eV": 15, "5 eV": 9.7}, "colour_CIELAB": {"L*": 76, "a*": -4, "b*": 6, "C*": 7}, "sunlight_absorbed_by_an_opaque_piece_percent": 43, "daylight_through_a_10_nm_film_percent": 25, "width_of_hyperbolic_range_eV": 0.0, "absorption_of_a_small_sphere_in_water_um2_per_um3": {"400 to 700 nm": 14, "700 to 1350 nm": 4.7}, "mean_interband_ε2_from_800_to_2500_nm": 45}, "structure": {"cell": {"a": 3.18, "c": 12.972}, "sites": [["Ta", "2g", 0, 0, 0.3488], ["Ta", "2h", "1/3", "2/3", 0.1663], ["Zn", "1a", 0, 0, 0], ["Ge", "1d", "1/3", "2/3", 0.5], ["C", "2i", "2/3", "1/3", 0.2557]], "relaxed_in": "r²SCAN", "starting_structure": "a calculated one from the Open Quantum Materials Database"}, "ground_state": {"method": "r²SCAN", "program": "dft", "energy_above_hull_meV_per_atom": 69, "magnetic_order": "none"}, "notes_on_the_results": {"notes": ["The free electrons' plasma energy is 3.18 eV (3.3 across c and 3.0 along c). The plasmon is given for light polarised across c, where the crystal conducts best. That polarisation's ε₁ first rises through zero at 0.49 eV, but with an ε₂ of 76 that is too damped to count as a plasmon. The lowest zero that is sharp, or has little loss, is the plasmon at 21.45 eV.", "For light polarised across c, the ε₂ of the transitions between bands is already over 1 at 0.3 eV, the lowest energy that is looked at, so no onset is given. A clear window, in which it stays under 1 just above the plasmon, is looked for only where the plasmon lies under 5 eV.", "At 633 nm, by axis, ε is −0.15 + 18i across c and 3.3 + 16i along c. Depending on the polarisation, it reflects 52% across c and 47% along c, a contrast of 5 points.", "The absorption of a small sphere of it in water has no strong, clear peak between 0.5 and 5 eV, but rises to 47 μm² per μm³ by 5 eV. The sphere's plasmon needs ε₁ near −3.5 and a small ε₂.", "From 5.61 eV to 6.67 eV, ε₁ is negative for one polarisation and positive for another, and that is the widest of several such stretches. But to count as hyperbolic it has to be larger in size than ε₂ in both, and no such range is 0.05 eV wide. Within that stretch it comes nearest at 6.46 eV, where ε is −1.2 + 7.1i across c and 1.5 + 8.2i along c."]}, "run_times": {"this_property": ["r²SCAN single point with independent-particle optics (8 atoms, 784 k-points, 100 bands, k·p interpolation between the k-points): 1.7 min on 4 vCPUs (AMD EPYC)."]}}